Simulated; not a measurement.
{"formula": "GdSbI6", "space_group": "C2", "property": "band gap", "method": {"name": "HSE06, without phonons or spin–orbit coupling, but for the values that name the coupling", "program": "dft", "known_error": "In our tests on 31 oxides and halides of Zn, Cd, Ga, In, Ge, Sn or Sb, HSE06's gap was nearly always narrower than the measured one, by 0.55 eV on average."}, "notes": ["The least direct gap is taken within one spin.", "HSE06's band edges were sought on its k-mesh, at points where the ground state's bands lie at or near their edges, and where its own levels pointed to a narrower gap. So a place that symmetry doesn't fix is usually taken from those bands, and is only rough.", "That is with the moments along c, and is only an estimate, since a magnet's band edges may be other states in the two methods.", "Coordinates of k are in the reciprocal axes of the conventional cell.", "The remaining notes are on the crystal's structure and ground state.", "r²SCAN+rVV10 can choose the wrong magnetic order, or give one to a crystal that really has none."], "caution": "The crystal's structure or ground state is in some doubt; see the notes after the results.", "structure": {"cell": {"a": 7.519, "b": 13.012, "c": 7.381, "beta": 109.67}, "sites": [["Gd", "2a", 0, 0, 0], ["Sb", "2a", 0, 0.6667, 0], ["I", "4c", 0.2426, 0.8324, 0.2557], ["I", "4c", 0.246, 0.6648, 0.7494], ["I", "4c", 0.2499, 0.0036, 0.7484]], "relaxed_in": "r²SCAN+rVV10", "starting_structure": "a calculated one from the Open Quantum Materials Database"}, "values": {"band_gap_eV": 2.99, "gap_type": "indirect", "valence_top_at": "near k = (0.24, 0.06, 0.23)", "conduction_bottom_at": "zone-boundary point k = (0.5, 0.5, −0.5)", "least_direct_gap_eV": 3.12, "least_direct_gap_at": "near k = (0.24, 0.06, 0.23)", "band_gap_with_spin_orbit_eV": 2.68}, "ground_state": {"method": "r²SCAN+rVV10", "program": "dft", "energy_above_hull_meV_per_atom": 4, "band_gap_eV": 2.26, "band_gap_with_spin_orbit_eV": 1.95, "magnetic_order": "ferromagnetic", "kind_of_order_is_decided_in_this_method": false}, "notes_on_the_results": {"notes": ["Both edges belong to the majority spin.", "The gap with spin–orbit coupling is HSE06's, less the 0.31 eV that the coupling takes from the gap in r²SCAN+rVV10 on this structure.", "The remaining notes are on the crystal's structure and ground state.", "The magnetic order is undecided, since the lowest states are too close to rank with confidence. The spins lie 7.4 Å or more apart and hardly couple, so they would be paramagnetic at all but the lowest temperatures."]}, "run_times": {"this_property": ["HSE06 single point with band energies (8 atoms, 3×3×3 k-mesh, bands at 9 k-points, spin-polarised): 2.2 min on 16 vCPUs (Intel Xeon)."]}}